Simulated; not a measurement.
{"formula": "KMo2Br11", "space_group": "P-1", "property": "Bader charges", "method": {"name": "r²SCAN+U+rVV10 (U = 2.7 eV on Mo), with Bader's analysis of the density", "program": "our DFT code", "known_error": "In our tests on over 100 crystals, our DFT code's and VASP's mean charges of an element differed by 0.01 e in the median, and by about 0.3 e at most, in perchlorates, where our DFT code's match a calculation with all the electrons."}, "notes": ["Sites are numbered by element in the order of the structure's list, and are given only where an element's atoms differ by 0.05 e or more.", "A Bader charge is not an oxidation state: in a salt it's usually smaller, and in an alloy it also counts how the atoms share the space.", "Our own script averages the atoms' charges, and gives any maximum of the density on a bond between two like atoms of a non-metal or metalloid to those atoms.", "The remaining notes are on the crystal's structure and ground state.", "r²SCAN+U+rVV10 can choose the wrong magnetic order, or give one to a crystal that really has none."], "caution": "The crystal's structure or ground state is in some doubt; see the notes after the results.", "structure": {"cell": {"a": 6.917, "b": 7.103, "c": 17.604, "alpha": 78.51, "beta": 77.35, "gamma": 83.08}, "sites": [["K", "2i", 0.2498, 0.2381, 0.0145], ["Mo", "2i", 0.1545, 0.6732, 0.1683], ["Mo", "2i", 0.3357, 0.8315, 0.59], ["Br", "2i", -0.0053, 0.8711, 0.6628], ["Br", "2i", 0.0645, 0.0181, 0.8374], ["Br", "2i", 0.1242, 0.5082, 0.8409], ["Br", "2i", 0.0697, 0.6205, 0.3159], ["Br", "2i", 0.2305, 0.7114, 0.4844], ["Br", "2i", 0.2418, 0.7313, 0.0116], ["Br", "2i", 0.2973, 0.1818, 0.4994], ["Br", "2i", 0.3783, 0.3657, 0.1728], ["Br", "2i", 0.4116, 0.5126, 0.6613], ["Br", "2i", 0.4515, 0.8596, 0.1563], ["Br", "2i", 0.4643, 0.998, 0.6744]], "relaxed_in": "r²SCAN+U+rVV10 (U = 2.7 eV on Mo)", "starting_structure": "a guess, made by putting other elements into another crystal's structure, and relaxing or resizing it with learned potentials"}, "values": {"mean_charges_e": {"K": 0.87, "Mo": 1.74, "Br": -0.39}, "charges_of_unlike_sites_e": {"Br1": -0.27, "Br2": -0.43, "Br3": -0.41, "Br4": -0.33, "Br5": -0.34, "Br6": -0.63, "Br7": -0.45, "Br8": -0.45, "Br9": -0.25, "Br10": -0.49, "Br11": -0.29}, "mean_basin_volumes_Å3": {"K": 22.0, "Mo": 13.3, "Br": 33.1}}, "ground_state": {"method": "r²SCAN+U+rVV10", "program": "our DFT code", "energy_above_hull_meV_per_atom": 109, "magnetic_order": "ferromagnetic", "kind_of_order_is_decided_in_this_method": false}, "notes_on_the_results": {"notes": ["The remaining notes are on the crystal's structure and ground state.", "The crystal's relaxation moved far from the starting structure.", "The magnetic order is undecided, since the lowest states are too close to rank with confidence.", "A U works against bonds between atoms of Mo or W, and favours moments in their place. In this crystal, atoms of Mo or W have moments, and their polyhedra share edges or faces. Not all such neighbours really bond. But if these do, their moments, their couplings and the gap may be false, and a form with shorter bonds may be more stable.", "The gap in r²SCAN+U+rVV10 may be too narrow, but a U on Mo or W can also open a gap in a crystal that is really a metal."]}, "run_times": {"this_property": ["Our DFT code, r²SCAN+U+rVV10 single point with Bader charges (28 atoms, 60 k-points, spin-polarised): 3.5 min on 16 vCPUs (Intel Xeon)."]}}